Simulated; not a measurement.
{"material": "amorphous Si₆₅H₃₅ at 1.953 g/cm³", "family": "covalent amorphous films", "design": {"base": "Si", "second": "H", "second_percent": 35, "third": null, "third_percent": 0, "fourth": null, "fourth_percent": 0, "packing": 91}, "nominal_atomic_percent": {"H": 35.0, "Si": 65.0}, "method": "One cell of this glass, which learned potentials quenched from the melt and DFT then relaxed. One cell's values scatter about the glass's. Springs hindered gas molecules from forming while it was hot, and where there is Si they also hinder any O from bonding to C or H. The density is an input. So fast a quench leaves far more dangling bonds than a real film has, and the composition may really crystallise or unmix. VASP then calculated the cells in r²SCAN+rVV10 at one k-point, without spin. A learned potential proposes how the ions follow a strain or a field, and directions in which it slides are pinned. That can leave one cell's modulus a fifth too high. The moduli are Voigt's averages, an upper bound. Neighbours are counted within 0.4 Å of the sum of their covalent radii but not across four-membered rings, and their means are over the atoms other than hydrogen. The mean bond length averages each kind of bond's median, and leaves out bonds to hydrogen. The formation energy is from the elements' crystals and molecules, with no correction. The electrons' responses are plain r²SCAN's. The spectrum is of independent electrons on a finer mesh, with the empty bands raised by HSE06's shift. The index is at 633 nm, from ε∞ in a finite field, with that spectrum's dispersion.", "check_against_measurements": {"summary": "Against measurements on deposited films, at their measured densities, this method's mean error, and its root-mean-square error in a change, were: Young's modulus 15% high and 31% (9 cases, and 4 with no value); index 31% high and 76% (10 cases, and 7 with no value); dielectric constant κ 4% low and 23% (13 cases, and 1 with no value). Over amorphous materials of all sorts, they were 1% high and 2% for 50 bond lengths, and 1% high and 13% for 53 coordination numbers. The index did no better than predicting no change. No formation energy or thermal conductivity was compared.", "properties": {"Young's modulus": {"bar": "missed, with an error in a change of 31%, against a bar of 22% and 143% for predicting no change", "least_change_taken_as_resolved": "37%"}, "dielectric constant κ": {"bar": "missed, with an error in a change of 23%, against a bar of 15% and 40% for predicting no change", "least_change_taken_as_resolved": "27%"}, "mean bond length": {"bar": "missed, with an error in a change of 2.7% among films, against a bar of 2% and 22% for predicting no change", "least_change_taken_as_resolved": "4%"}, "mean coordination number": {"bar": "missed, with an error in a change of 13% (15% among films), against a bar of 10% and 69% for predicting no change", "least_change_taken_as_resolved": "17%"}}, "failed": {"refractive index": "an error in a change of 76%, against a bar of 3.5% and 18% for predicting no change"}}, "atoms_in_the_cell": {"H": 46, "Si": 85}, "density_g_per_cm3": 1.953, "youngs_modulus_gpa": 69.407, "mean_coordination": 4.0, "mean_bond_length_angstrom": 2.355, "formation_energy_ev_per_atom": 0.199, "pressure_gpa": 0.575, "bulk_modulus_gpa": 45.979, "shear_modulus_gpa": 27.798, "failures": [], "structure_from_the_learned_potential": {"cubic_cell_side_angstrom": 12.743, "positions_angstrom": {"H": [[9.867, 7.257, 12.522], [11.099, 6.195, 1.998], [6.399, 2.803, 3.039], [2.029, 4.928, 12.515], [8.103, 8.782, 7.687], [0.643, 8.255, 10.235], [10.255, 9.554, 7.039], [4.778, 7.349, 9.023], [11.483, 7.795, 5.153], [3.705, 3.93, 11.223], [9.484, 7.47, 6.214], [8.772, 6.918, 2.588], [4.829, 9.565, 10.615], [6.068, 9.973, 6.658], [5.749, 10.477, 12.624], [10.356, 5.945, 4.912], [8.078, 0.692, 12.032], [9.603, 6.828, 10.125], [5.64, 5.551, 2.047], [7.985, 2.869, 1.337], [7.236, 8.523, 4.905], [2.146, 5.675, 10.137], [7.018, 5.529, 0.14], [2.368, 4.045, 2.424], [6.917, 6.214, 4.224], [7.418, 7.701, 10.244], [10.583, 8.902, 3.275], [9.145, 4.525, 12.673], [7.982, 6.399, 7.712], [11.076, 8.665, 10.058], [11.158, 5.951, 11.78], [4.009, 9.857, 7.824], [8.727, 5.049, 1.901], [7.746, 1.178, 2.954], [10.065, 9.547, 0.354], [5.877, 4.554, 10.889], [5.361, 7.658, 3.096], [5.181, 6.842, 10.872], [12.109, 8.451, 2.328], [7.712, 11.455, 6.561], [8.801, 9.632, 9.938], [2.05, 6.421, 1.524], [9.396, 5.028, 8.33], [9.124, 5.197, 10.439], [8.743, 11.307, 8.463], [9.829, 11.612, 6.575]], "Si": [[11.64, 1.642, 12.551], [4.514, 6.875, 12.195], [2.379, 7.855, 1.755], [10.435, 4.54, 5.401], [1.521, 2.577, 9.973], [9.075, 8.475, 0.062], [0.874, 4.911, 10.315], [0.633, 9.205, 2.508], [10.705, 11.308, 5.42], [0.79, 5.604, 3.782], [12.553, 3.731, 4.766], [5.994, 10.306, 11.167], [7.867, 8.966, 10.877], [8.918, 4.021, 11.303], [12.593, 5.981, 12.185], [12.197, 11.042, 9.669], [7.832, 7.864, 1.921], [10.61, 7.485, 9.274], [3.514, 9.64, 4.721], [8.71, 1.708, 7.719], [3.924, 7.802, 3.433], [6.744, 5.0, 5.068], [10.433, 0.498, 4.128], [8.615, 1.381, 5.375], [6.225, 6.444, 1.011], [2.842, 8.541, 12.386], [2.965, 6.076, 6.848], [12.253, 5.918, 8.68], [9.209, 0.28, 11.138], [0.943, 7.186, 7.404], [1.079, 1.273, 11.847], [0.602, 8.208, 11.737], [9.489, 8.345, 7.403], [0.318, 1.723, 8.083], [3.945, 12.282, 1.178], [6.795, 3.405, 10.648], [12.736, 10.669, 6.303], [3.502, 4.745, 12.447], [10.659, 4.544, 7.713], [7.575, 9.326, 3.697], [12.029, 1.962, 3.325], [11.207, 3.169, 1.566], [4.083, 0.757, 4.48], [9.77, 11.95, 2.176], [0.672, 9.482, 8.234], [4.226, 11.465, 3.4], [4.956, 2.443, 3.006], [3.759, 1.75, 9.781], [5.604, 1.478, 11.302], [7.053, 12.413, 5.639], [10.835, 2.378, 8.487], [4.779, 9.243, 6.701], [2.375, 1.303, 1.068], [2.218, 11.24, 8.713], [0.794, 11.153, 1.301], [1.303, 2.732, 6.203], [5.745, 0.91, 0.865], [10.344, 2.29, 10.751], [0.181, 7.418, 5.208], [10.732, 12.165, 0.01], [8.5, 3.524, 4.49], [1.462, 11.881, 10.897], [8.214, 12.552, 9.07], [6.499, 11.344, 3.623], [4.918, 2.498, 7.87], [3.069, 5.927, 4.475], [4.939, 7.039, 7.577], [7.54, 12.737, 2.075], [9.76, 10.074, 3.656], [6.086, 12.312, 9.97], [4.564, 4.163, 4.689], [12.279, 5.323, 1.697], [2.698, 10.854, 12.63], [3.37, 3.337, 1.572], [6.812, 5.579, 7.312], [7.019, 3.408, 8.319], [8.96, 3.619, 2.174], [1.858, 0.787, 4.959], [5.105, 0.553, 6.55], [1.147, 12.524, 7.025], [3.366, 3.76, 6.667], [1.187, 9.474, 4.731], [12.329, 10.513, 11.987], [4.2, 12.468, 8.57], [0.95, 0.457, 2.729]]}}, "structure_relaxed_by_dft": {"cubic_cell_side_angstrom": 12.743, "positions_angstrom": {"H": [[10.159, 8.944, 12.496], [11.056, 6.194, 2.211], [6.453, 2.91, 3.049], [1.901, 4.801, 12.551], [8.311, 8.92, 7.298], [0.528, 8.166, 10.363], [10.618, 9.2, 6.706], [4.737, 7.325, 9.072], [11.524, 7.784, 5.108], [3.736, 3.85, 11.393], [9.503, 7.164, 6.155], [8.987, 7.02, 1.953], [4.459, 9.695, 10.398], [6.368, 9.531, 6.193], [5.601, 10.336, 12.426], [10.393, 5.865, 4.801], [8.079, 0.725, 12.076], [9.459, 6.953, 10.093], [5.653, 5.648, 2.049], [8.039, 2.766, 1.351], [7.481, 8.324, 4.73], [2.031, 5.779, 10.285], [6.927, 5.475, 0.057], [2.293, 3.952, 2.58], [6.987, 6.133, 4.185], [7.131, 7.355, 10.386], [10.736, 8.949, 2.973], [9.135, 4.527, 12.721], [7.956, 6.442, 7.746], [10.96, 8.786, 9.909], [11.002, 6.094, 11.964], [4.789, 10.088, 7.875], [8.625, 5.01, 1.957], [7.697, 1.166, 3.05], [8.452, 10.62, 0.069], [5.832, 4.528, 10.848], [5.502, 7.674, 3.261], [4.962, 6.663, 10.811], [12.303, 8.297, 2.394], [7.715, 11.381, 6.649], [8.314, 9.268, 9.45], [2.148, 6.421, 1.664], [9.356, 4.964, 8.305], [9.113, 5.266, 10.476], [8.865, 11.274, 8.544], [9.754, 11.327, 6.474]], "Si": [[11.693, 1.738, 12.593], [4.392, 6.821, 12.173], [2.538, 7.852, 1.854], [10.465, 4.499, 5.396], [1.541, 2.638, 10.025], [8.683, 9.161, 12.576], [0.777, 4.964, 10.453], [0.772, 9.126, 2.627], [10.738, 11.202, 5.368], [0.845, 5.592, 3.845], [12.605, 3.711, 4.81], [5.743, 10.224, 10.942], [7.526, 8.773, 10.601], [8.911, 4.073, 11.328], [12.456, 6.042, 12.329], [12.136, 10.903, 9.785], [7.846, 7.93, 1.627], [10.52, 7.521, 9.23], [3.575, 9.663, 4.86], [8.76, 1.676, 7.757], [4.057, 7.825, 3.562], [6.775, 4.957, 5.084], [10.46, 0.469, 4.191], [8.632, 1.312, 5.427], [6.182, 6.452, 0.909], [2.802, 8.539, 12.444], [2.947, 6.035, 6.891], [12.187, 5.934, 8.762], [9.23, 0.365, 11.17], [0.916, 7.157, 7.477], [1.125, 1.29, 11.888], [0.531, 8.215, 11.859], [9.614, 8.217, 7.184], [0.363, 1.717, 8.135], [3.959, 12.24, 1.244], [6.799, 3.404, 10.671], [0.02, 10.685, 6.347], [3.392, 4.706, 12.562], [10.657, 4.543, 7.714], [7.714, 9.219, 3.566], [12.042, 1.944, 3.4], [11.22, 3.199, 1.656], [4.18, 0.801, 4.471], [9.788, 12.023, 2.187], [0.689, 9.469, 8.27], [4.291, 11.445, 3.476], [5.059, 2.385, 2.909], [3.762, 1.732, 9.802], [5.626, 1.442, 11.301], [7.083, 12.318, 5.685], [10.877, 2.38, 8.507], [5.016, 9.195, 6.697], [2.385, 1.266, 1.151], [2.25, 11.208, 8.752], [0.829, 11.098, 1.46], [1.349, 2.705, 6.243], [5.768, 0.869, 0.883], [10.381, 2.371, 10.781], [0.206, 7.385, 5.268], [10.751, 12.286, 0.04], [8.515, 3.45, 4.532], [1.431, 11.888, 10.915], [8.276, 12.511, 9.122], [6.575, 11.235, 3.647], [4.974, 2.477, 7.911], [3.122, 5.927, 4.524], [4.922, 7.002, 7.629], [7.545, 12.731, 2.138], [9.88, 10.041, 3.495], [6.095, 12.303, 9.91], [4.584, 4.117, 4.69], [12.243, 5.353, 1.836], [2.667, 10.864, 12.683], [3.324, 3.323, 1.694], [6.82, 5.567, 7.339], [7.076, 3.398, 8.344], [8.951, 3.583, 2.21], [1.955, 0.782, 5.0], [5.155, 0.544, 6.556], [1.222, 12.527, 7.06], [3.415, 3.725, 6.7], [1.257, 9.441, 4.85], [12.347, 10.56, 12.149], [4.189, 12.467, 8.532], [0.954, 0.419, 2.805]]}}, "run_times": ["melt and quenches on learned NEPs in LAMMPS, and an anneal on PET-MAD-S 1.6, 6 runs (131 to 132 atoms): 4,060 to 4,914 s each on 4 vCPUs (Intel Xeon).", "r²SCAN+rVV10 relaxation in VASP, 6 runs (131 to 132 atoms): 301 to 1,218 s each on 16 vCPUs (AMD EPYC, Intel Xeon).", "r²SCAN response to a field in VASP, 2 runs (131 to 132 atoms): 614 to 649 s each on 16 vCPUs (Intel Xeon).", "r²SCAN+rVV10 force constants in VASP, 2 runs (131 to 132 atoms): 274 to 323 s each on 16 vCPUs (Intel Xeon).", "r²SCAN+rVV10 elastic constants in VASP, 6 runs (131 to 132 atoms): 488 to 1,387 s each on 16 vCPUs (AMD EPYC, Intel Xeon).", "HSE06 levels in VASP, 4 runs (131 to 132 atoms): 85 to 239 s each on 16 vCPUs (AMD EPYC, Intel Xeon).", "r²SCAN optical spectrum in VASP, 4 runs (131 to 132 atoms): 256 to 439 s each on 16 vCPUs (AMD EPYC).", "r²SCAN response to a field in VASP, with no result, 2 runs: 41 to 86 s each on 16 vCPUs (AMD EPYC)."]}